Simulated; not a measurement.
{"material": "a (110) superlattice of perovskite SrTiO₃ and BaZrO₃, with 1 and 1 planes of cations in turn, stress-free", "wanted": "its permittivity, soft modes and gap, as a capacitor's dielectric", "series": ["a (110) superlattice of perovskite SrTiO₃ and another oxide, with 1 and 1 planes of cations in turn, stress-free: that oxide changes", "a (hkl) superlattice of perovskite SrTiO₃ and BaZrO₃, with 1 and 1 planes of cations in turn, stress-free: the layers' plane changes", "a (110) superlattice of perovskite SrTiO₃ and BaZrO₃, stress-free: the number of planes of each changes"], "method": "Plane-wave PAW DFT in VASP 6.6.1 (a patched build, r10), at 0 K and without spin, in a neutral periodic cell, Sr₄Ba₄Ti₄Zr₄O₂₄. It has a cutoff of 600 eV, mostly the GW potentials, a correction for Pulay stress, and 8 k-points, moved a quarter of a step off Γ. The learned potential PET-MAD searched for distortions from 34 shaken starts, and PBEsol relaxed its lowest 3 minima and went on from the lowest. Each functional relaxed the atoms and the lattice itself, and went on downhill wherever a vibration at Γ was unstable, alone or with a strain, whose stiffness was taken from the learned potential. So only distortions with this cell's period were tried. Force constants are by central differences: along all 117 directions in PBEsol, and along the soft and polar ones (20 in r²SCAN+rVV10 and 19 in the LDA) in the others, with PBEsol's between the rest. Optical permittivities and Born charges are by perturbation theory, which VASP doesn't have for meta-GGAs. So each permittivity that is labelled r²SCAN+rVV10 has that functional's structure and forces, but PBEsol's optical part and Born charges on that structure. For fields of 1 MV/cm, the atoms are relaxed at fixed strain under the field's forces on their zero-field Born charges, with the symmetry that the field leaves. Gaps are on a finer mesh through Γ. A hybrid's is for the r²SCAN+rVV10 structure, as PBEsol's gap there plus the hybrid's change from it on a coarse mesh. The dielectric-dependent hybrid is PBE0 with its share of exact exchange set to 1 over PBEsol's mean optical permittivity there.", "definitions": "Permittivities are relative and at fixed strain, for one domain with classical ions at 0 K, and have no part from moving walls, hopping defects or carriers. a, b and c are the conventional axes of the ideal perovskite structure, as this cell deforms them. Where it shears them, values along a, b and c are along the three perpendicular directions that lie nearest to them. A mean is a third of the trace. A numerical range is for every force constant being 0.1 eV/Å² stiffer or softer, and a permittivity is given as over a value where a direction that carries a dipole is too flat to resolve. The permittivity between two fields is the change in electric displacement over the change in field, each applied to the relaxed cell. An axis's soft mode is the lowest transverse vibration that gives at least a tenth of the ions' permittivity along it, or else the one that gives most. Where several give about a tenth, a slight change in the forces can change which that is. A negative frequency is an imaginary one. A polar distortion is one that allows a polarisation which the ions on their ideal sites wouldn't, and may be only a dopant's off-centring. Shifts are from the nearest ideal sites, less the anions' mean shift. Their polarisation has no part from the electrons, and includes that of the atoms that move around a dopant or vacancy, which isn't ferroelectricity. Space groups hold within 0.012 Å, and coordinations are Hoppe's effective ones. A cell's framework is the bonds of the cations on Ti's sites, up to 1.3 times each one's mean length. The cell counts as its phase while it keeps most of the ideal framework's bonds, gains few others, and keeps roughly its shape, so it may be tilted, distorted, or rebuilt around a dopant.", "known_errors": ["Against measurements, where the first method is judged by marks that were set beforehand. In these checks alone, a cell with any polar distortion counts as having a 1/ε of 0, since none of the measured crystals is ferroelectric.", "1/ε of titanates and KTaO₃ at room temperature, in r²SCAN+rVV10, PBEsol and the LDA: 5 values are off by a mean 46%, 61% and 32%, or with signs −43%, −61% and −12% (mark 20%). That misses. Scored again afterwards, with each polar cell's own permittivity: 5 values are off by a mean 36%, 42% and 32%, or with signs −33%, −41% and −12%.", "1/ε of rutile, titanates and BaZrO₃ under 50 K, in r²SCAN+rVV10, PBEsol and the LDA: 6 values are off by a mean 32%, 49% and 31%, or with signs −27%, −49% and −2.7% (mark 20%). That misses.", "1/ε between undoped oxides or their axes, in r²SCAN+rVV10, PBEsol and the LDA: 20 changes are off by 23%, 24% and 26% of their mean size (mark 50%); the sign is right in 20, 20 and 20 of 20 (mark 80%). That passes. Scored again afterwards, with each polar cell's own permittivity: 20 changes are off by 24%, 26% and 26% of their mean size; the sign is right in 20, 19 and 20 of 20.", "Whether a crystal, alloy or strained film is ferroelectric when cold, in r²SCAN+rVV10, PBEsol and the LDA: it's right in 17, 15 and 17 of 19 (mark 80%). That passes.", "SrTiO₃'s permittivity between ±1 MV/cm at room temperature, from a fit that is probably extrapolated, and which of two directions in rutile a field lowers more, in r²SCAN+rVV10, PBEsol and the LDA: 1 value is off by 39%, 54% and 17%, or with signs 39%, 54% and 17% (mark 30%); the sign is right in 1, 1 and 1 of 1 (mark 100%). That misses.", "Undoped oxides' soft modes at room temperature, in r²SCAN+rVV10, PBEsol and the LDA: 11 values are off by a mean 17%, 27% and 15%, or with signs −14%, −27% and −9% (mark 15%). That misses.", "Undoped oxides' lattice constants at room temperature, in r²SCAN+rVV10, PBEsol and the LDA: 12 values are off by a mean 0.2%, 0.3% and 1.2%, or with signs −0.2%, −0.3% and −1.2% (mark 0.5%). That passes.", "Undoped oxides' optical permittivity, which for the first method is PBEsol's on its structure, in r²SCAN+rVV10, PBEsol and the LDA: 7 values are off by a mean 15%, 16% and 15%, or with signs 15%, 16% and 15% (mark 10%). That misses.", "Undoped oxides' gaps, mostly optical ones, in HSE06, the dielectric-dependent hybrid, r²SCAN+rVV10, PBEsol and the LDA: 18 values are off by a mean 8%, 6%, 29%, 42% and 40%, or with signs −2.6%, 3.0%, −29%, −42% and −40% (mark 10%); 11 changes are off by 38%, 20%, 38%, 48% and 43% of their mean size (mark 50%); the sign is right in 10, 11, 10, 9 and 10 of 11 (mark 80%). That passes.", "No superlattice has a check against measurements.", "Undoped SrTiO₃ is slightly ferroelectric here in r²SCAN+rVV10 and PBEsol, but not in the LDA, so a change that undoes this can raise its permittivity. The real crystal isn't polar even when cold, because of its ions' quantum motion, which is left out here.", "A ferroelectric cell's permittivity is that of one frozen domain. So a dopant or strain that makes it more polar can lower it here, and yet raise it at room temperature, by bringing the Curie point nearer. No such permittivity has a check against measurements.", "A finer k-mesh moved a soft mode's force constant by up to 0.1 eV/Å² in rutile, anatase and SrTiO₃, which is about 3% of a permittivity of 100, and 30% of one of 1,000. Equivalent axes can differ by as much. Four cases were repeated whole on finer meshes, which moved their gaps by under 1%.", "In the first 63 repeats in Quantum ESPRESSO, with other potentials, PBEsol's 1/ε differed by a median 3%. Soft crystals differed more: KTaO₃'s permittivity was about 330 here and 2,500 there, and BaO's 109 and 75.", "The learned potential slightly favours polar forms. Of the first 135 cells that were searched again from another seed, two ended lower, by 1 and 4 meV per formula unit. "], "doubts": ["Some of these results are doubtful; see the notes after them."], "static_permittivity_normal_to_the_layers": {"r²SCAN+rVV10": 59.8, "PBEsol": 63.0, "LDA": 55.6}, "static_permittivity_along_a_b_c": {"r²SCAN+rVV10": [59.1, 59.1, 31.0], "PBEsol": [62.8, 62.8, 32.0], "LDA": [55.5, 55.5, 30.1]}, "mean_static_permittivity": {"r²SCAN+rVV10": 49.7, "PBEsol": 52.6, "LDA": 47.0}, "optical_permittivity_along_a_b_c": {"PBEsol on the r²SCAN+rVV10 structure": [5.33, 5.33, 4.94], "PBEsol": [5.32, 5.32, 4.93], "LDA": [5.34, 5.34, 4.97]}, "normal to the layers": {"static_permittivity's_numerical_range": {"r²SCAN+rVV10": [57.7, 62.1], "PBEsol": [60.6, 65.6], "LDA": [53.7, 57.7]}, "permittivity_between_fields_of_±1_MV_per_cm": {"r²SCAN+rVV10": 59.1, "PBEsol": 62.6, "LDA": 55.2}, "polarisation_gained_in_each_field_uC_per_cm2": {"r²SCAN+rVV10": [5.15, 5.15], "PBEsol": [5.45, 5.45], "LDA": [4.8, 4.8]}, "energy_stored_in_each_field_J_per_cm3": {"r²SCAN+rVV10": [2.55, 2.55], "PBEsol": [2.71, 2.71], "LDA": [2.39, 2.39]}}, "soft_mode_along_a_b_c_per_cm": {"r²SCAN+rVV10": [147, 147, 69], "PBEsol": [139, 139, 125], "LDA": [147, 147, 131]}, "its_share_of_the_ions'_permittivity": {"r²SCAN+rVV10": [0.12, 0.12, 0.13], "PBEsol": [0.12, 0.12, 0.45], "LDA": [0.12, 0.12, 0.44]}, "the_cell's_lowest_and_highest_optical_vibration_per_cm": {"PBEsol": [37, 801]}, "gap_eV": {"r²SCAN+rVV10": 2.91, "PBEsol": 2.46, "LDA": 2.45, "HSE06": 4.03, "dielectric-dependent hybrid": 4.24}, "dielectric-dependent_hybrid's_share_of_exact_exchange": 0.192, "space_group": {"r²SCAN+rVV10": "Fmm2, with a polar distortion", "PBEsol": "Fmm2, with a polar distortion", "LDA": "Fmm2, with a polar distortion"}, "a_b_c_A": {"r²SCAN+rVV10": [4.033, 4.033, 4.132], "PBEsol": [4.02, 4.02, 4.129], "LDA": [3.989, 3.989, 4.083]}, "angles_deg": {"r²SCAN+rVV10": [90.0, 90.0, 89.9], "PBEsol": [90.0, 90.0, 89.9], "LDA": [90.0, 90.0, 89.9]}, "volume_per_formula_unit_A3": {"r²SCAN+rVV10": 67.21, "PBEsol": 66.74, "LDA": 64.97}, "mean_polar_shift_of_Ti_along_a_b_c_A": {"r²SCAN+rVV10": [0.0, 0.0, 0.216], "PBEsol": [0.0, 0.0, 0.228], "LDA": [0.0, 0.0, 0.216]}, "polarisation_of_the_ions'_shifts_by_formal_charges_uC_per_cm2": {"r²SCAN+rVV10": 20.6, "PBEsol": 23.6, "LDA": 22.9}, "mean_angle_at_the_anions_that_join_octahedra_deg": {"r²SCAN+rVV10": 170.0, "PBEsol": 168.4, "LDA": 167.8}, "what_explains_them_in_r²SCAN+rVV10": {"by_element": {"Sr": {"mean_bond_A": 2.791, "shortest_bond_A": 2.653, "coordination": 10.3, "largest_shift_A": 0.27, "mean_PBEsol_born_charge_along_a_b_c_e": [2.6, 2.6, 2.61]}, "Ba": {"mean_bond_A": 2.87, "shortest_bond_A": 2.741, "coordination": 11.5, "largest_shift_A": 0.09, "mean_PBEsol_born_charge_along_a_b_c_e": [2.71, 2.71, 2.79]}, "Zr": {"mean_bond_A": 2.085, "shortest_bond_A": 2.05, "coordination": 6.0, "largest_shift_A": 0.07, "mean_PBEsol_born_charge_along_a_b_c_e": [6.49, 6.49, 5.96]}, "Ti": {"mean_bond_A": 1.93, "shortest_bond_A": 1.805, "coordination": 5.1, "largest_shift_A": 0.22, "mean_PBEsol_born_charge_along_a_b_c_e": [6.21, 6.21, 4.92]}, "O": {"largest_shift_A": 0.22, "mean_PBEsol_born_charge_along_a_b_c_e": [-3.0, -3.0, -2.71]}}, "framework's_bonds": {"ideal": 48, "lost": 0, "new": 0}, "valence_edge": {"over_the_mean_potential_at_the_oxygen_cores_eV": 122.05, "elements'_shares": {"O": 0.99}}, "conduction_edge": {"over_the_mean_potential_at_the_oxygen_cores_eV": 124.95, "elements'_shares": {"Ti": 0.73, "Zr": 0.2}}}, "changes": {"from": "perovskite SrTiO₃, stress-free", "1000 over the mean static permittivity": {"r²SCAN+rVV10": 18.6, "PBEsol": 15.9, "LDA": 19.8, "methods_agree_on_the_sign": "yes"}, "the gap, in eV": {"r²SCAN+rVV10": 0.53, "PBEsol": 0.34, "LDA": 0.47, "HSE06": 0.54, "dielectric-dependent hybrid": 0.82, "methods_agree_on_the_sign": "yes"}}, "r²SCAN+rVV10_structure": {"cell_A": [[8.066, 0.007, 0.0], [0.007, 8.066, 0.0], [0.0, 0.0, 8.264]], "fractional_positions": {"Sr": "0.0000 0.0000 0.0256; 0.0000 0.0000 0.5083; 0.5000 0.5000 0.0083; 0.5000 0.5000 0.5256", "Ba": "0.0000 0.5000 0.0041; 0.0000 0.5000 0.5041; 0.5000 0.0000 0.0041; 0.5000 0.0000 0.5041", "Zr": "0.2515 0.2515 0.2516; 0.2485 0.2485 0.7516; 0.7485 0.7485 0.2516; 0.7515 0.7515 0.7516", "Ti": "0.2527 0.7473 0.2692; 0.2473 0.7527 0.7692; 0.7473 0.2527 0.2692; 0.7527 0.2473 0.7692", "O": "0.2315 0.2315 0.9985; 0.9917 0.2470 0.2603; 0.2470 0.9917 0.2603; 0.2685 0.2685 0.4985; 0.9916 0.2478 0.7263; 0.2478 0.9916 0.7263; 0.2319 0.7681 0.9866; 0.0083 0.7530 0.2603; 0.2522 0.5084 0.2263; 0.2681 0.7319 0.4866; 0.0084 0.7522 0.7263; 0.2530 0.5083 0.7603; 0.7681 0.2319 0.9866; 0.5084 0.2522 0.2263; 0.7530 0.0083 0.2603; 0.7319 0.2681 0.4866; 0.5083 0.2530 0.7603; 0.7522 0.0084 0.7263; 0.7685 0.7685 0.9985; 0.4916 0.7478 0.2263; 0.7478 0.4916 0.2263; 0.7315 0.7315 0.4985; 0.4917 0.7470 0.7603; 0.7470 0.4917 0.7603"}}, "notes_on_the_results": {"doubts": ["In r²SCAN+rVV10, PBEsol and the LDA the cell is polar, so its permittivity may be a frozen ferroelectric's, and far from that at room temperature."]}, "run_times": ["a search with the learned potential PET-MAD, 3 runs (20 to 40 atoms): 70 to 239 s each on 16 vCPUs (AMD EPYC, Intel Xeon).", "PBEsol relaxation in VASP, 4 runs (40 atoms): 169 to 1,144 s each on 32 vCPUs (AMD EPYC, Intel Xeon).", "PBEsol forces on displaced atoms in VASP, 3 runs (40 atoms): 1,937 to 1,945 s each on 32 vCPUs (AMD EPYC, Intel Xeon).", "r²SCAN+rVV10 relaxation in VASP, 2 runs (40 atoms): 1,429 to 1,488 s each on 32 vCPUs (AMD EPYC, Intel Xeon).", "PBEsol permittivity and Born charges by perturbation theory in VASP, 2 runs (40 atoms): 2,219 to 3,145 s each on 32 vCPUs (AMD EPYC, Intel Xeon).", "r²SCAN+rVV10 forces on displaced atoms in VASP, 4 runs (40 atoms): 1,185 to 1,635 s each on 32 vCPUs (AMD EPYC, Intel Xeon).", "r²SCAN+rVV10 relaxation under constant forces in VASP (40 atoms): 1,210 s on 32 vCPUs (AMD EPYC).", "r²SCAN+rVV10 levels on a fine mesh in VASP (40 atoms): 961 s on 32 vCPUs (AMD EPYC).", "PBEsol relaxation under constant forces in VASP (40 atoms): 362 s on 32 vCPUs (Intel Xeon).", "PBEsol levels on a fine mesh in VASP, 2 runs (40 atoms): 641 to 760 s each on 32 vCPUs (AMD EPYC).", "LDA relaxation in VASP (40 atoms): 511 s on 32 vCPUs (AMD EPYC).", "LDA forces on displaced atoms in VASP (40 atoms): 754 s on 32 vCPUs (Intel Xeon).", "LDA permittivity and Born charges by perturbation theory in VASP (40 atoms): 2,242 s on 32 vCPUs (AMD EPYC).", "LDA relaxation under constant forces in VASP (40 atoms): 315 s on 32 vCPUs (AMD EPYC).", "LDA levels on a fine mesh in VASP (40 atoms): 715 s on 32 vCPUs (AMD EPYC).", "HSE06 single point in VASP, 3 runs (20 to 40 atoms): 317 to 1,008 s each on 32 vCPUs (AMD EPYC, Intel Xeon).", "dielectric-dependent hybrid single point in VASP (40 atoms): 805 s on 32 vCPUs (AMD EPYC).", "PBEsol relaxation in VASP, 6 runs (20 atoms): 125 to 1,376 s each on 16 vCPUs (AMD EPYC, Intel Xeon).", "PBEsol forces on displaced atoms in VASP, 3 runs (20 atoms): 1,087 to 1,289 s each on 16 vCPUs (AMD EPYC).", "r²SCAN+rVV10 relaxation in VASP, 4 runs (20 atoms): 293 to 1,271 s each on 16 vCPUs (AMD EPYC, Intel Xeon).", "PBEsol permittivity and Born charges by perturbation theory in VASP, 2 runs (20 atoms): 784 to 1,308 s each on 16 vCPUs (AMD EPYC).", "r²SCAN+rVV10 forces on displaced atoms in VASP, 5 runs (20 atoms): 593 to 1,099 s each on 16 vCPUs (AMD EPYC).", "LDA relaxation in VASP, 2 runs (20 atoms): 296 to 856 s each on 16 vCPUs (AMD EPYC).", "LDA forces on displaced atoms in VASP, 3 runs (20 atoms): 135 to 508 s each on 16 vCPUs (AMD EPYC).", "PBEsol levels on a fine mesh in VASP, 2 runs (20 atoms): 147 to 176 s each on 16 vCPUs (AMD EPYC, Intel Xeon)."]}